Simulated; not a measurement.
{"material": "perovskite SrTiO₃ with 3 Zr for Ti in 8 formula units, with its cations in a quasi-random order, stress-free", "wanted": "its permittivity, soft modes and gap, as a capacitor's dielectric", "series": ["perovskite SrTiO₃ with n times 1 Zr for Ti, with its cations in a quasi-random order, stress-free: the share changes", "perovskite SrTiO₃ with 3 M for Ti in 8 formula units, with its cations in a quasi-random order, stress-free: M changes", "perovskite ATiO₃ with 3 Zr for Ti in 8 formula units, with its cations in a quasi-random order, stress-free: A changes"], "method": "Plane-wave PAW DFT in VASP 6.6.1 (a patched build, r10), at 0 K and without spin, in a neutral periodic cell, Sr₈Ti₅Zr₃O₂₄. It has a cutoff of 600 eV, mostly the GW potentials, a correction for Pulay stress, and 8 k-points, moved a quarter of a step off Γ. Its cations' order is the one in that cell whose pair correlations are nearest to a random alloy's. The learned potential PET-MAD searched for distortions from 34 shaken starts, and PBEsol relaxed its lowest 3 minima and went on from the lowest. As the cell repeats, its added Zr atoms form endless sheets of sites under 4 Å apart. Each functional relaxed the atoms and the lattice itself, and went on downhill wherever a vibration at Γ was unstable, alone or with a strain, whose stiffness was taken from the learned potential. So only distortions with this cell's period were tried. Force constants are by central differences: along all 117 directions in PBEsol, and along the soft and polar ones (21 in r²SCAN+rVV10 and 23 in the LDA) in the others, with PBEsol's between the rest. Optical permittivities and Born charges are by perturbation theory, which VASP doesn't have for meta-GGAs. So each permittivity that is labelled r²SCAN+rVV10 has that functional's structure and forces, but PBEsol's optical part and Born charges on that structure. For fields of 1 MV/cm, the atoms are relaxed at fixed strain under the field's forces on their zero-field Born charges, with the symmetry that the field leaves. Gaps are on a finer mesh through Γ. A hybrid's is for the r²SCAN+rVV10 structure, as PBEsol's gap there plus the hybrid's change from it on a coarse mesh. The dielectric-dependent hybrid is PBE0 with its share of exact exchange set to 1 over PBEsol's mean optical permittivity there.", "definitions": "Permittivities are relative and at fixed strain, for one domain with classical ions at 0 K, and have no part from moving walls, hopping defects or carriers. a, b and c are the conventional axes of the ideal perovskite structure, as this cell deforms them. Where it shears them, values along a, b and c are along the three perpendicular directions that lie nearest to them. A mean is a third of the trace. A numerical range is for every force constant being 0.1 eV/Å² stiffer or softer, and a permittivity is given as over a value where a direction that carries a dipole is too flat to resolve. The permittivity between two fields is the change in electric displacement over the change in field, each applied to the relaxed cell. An axis's soft mode is the lowest transverse vibration that gives at least a tenth of the ions' permittivity along it, or else the one that gives most. Where several give about a tenth, a slight change in the forces can change which that is. A negative frequency is an imaginary one. A polar distortion is one that allows a polarisation which the ions on their ideal sites wouldn't, and may be only a dopant's off-centring. Shifts are from the nearest ideal sites, less the anions' mean shift. Their polarisation has no part from the electrons, and includes that of the atoms that move around a dopant or vacancy, which isn't ferroelectricity. Space groups hold within 0.012 Å, and coordinations are Hoppe's effective ones. A cell's framework is the bonds of the cations on Ti's sites, up to 1.3 times each one's mean length. The cell counts as its phase while it keeps most of the ideal framework's bonds, gains few others, and keeps roughly its shape, so it may be tilted, distorted, or rebuilt around a dopant.", "known_errors": ["Against measurements, where the first method is judged by marks that were set beforehand. In these checks alone, a cell with any polar distortion counts as having a 1/ε of 0, since none of the measured crystals is ferroelectric.", "1/ε of titanates and KTaO₃ at room temperature, in r²SCAN+rVV10, PBEsol and the LDA: 5 values are off by a mean 46%, 61% and 32%, or with signs −43%, −61% and −12% (mark 20%). That misses. Scored again afterwards, with each polar cell's own permittivity: 5 values are off by a mean 36%, 42% and 32%, or with signs −33%, −41% and −12%.", "1/ε of rutile, titanates and BaZrO₃ under 50 K, in r²SCAN+rVV10, PBEsol and the LDA: 6 values are off by a mean 32%, 49% and 31%, or with signs −27%, −49% and −2.7% (mark 20%). That misses.", "1/ε between undoped oxides or their axes, in r²SCAN+rVV10, PBEsol and the LDA: 20 changes are off by 23%, 24% and 26% of their mean size (mark 50%); the sign is right in 20, 20 and 20 of 20 (mark 80%). That passes. Scored again afterwards, with each polar cell's own permittivity: 20 changes are off by 24%, 26% and 26% of their mean size; the sign is right in 20, 19 and 20 of 20.", "1/ε with doping or alloying, in rutile, perovskites and MgO, where Al in rutile has only a sign, in r²SCAN+rVV10, PBEsol and the LDA: 7 changes are off by 132%, 122% and 136% of their mean size (mark 50%); the sign is right in 8, 5 and 7 of 10 (mark 80%). That misses. Scored again afterwards, with each polar cell's own permittivity: 7 changes are off by 62%, 72% and 63% of their mean size; the sign is right in 8, 6 and 7 of 10.", "Whether a crystal, alloy or strained film is ferroelectric when cold, in r²SCAN+rVV10, PBEsol and the LDA: it's right in 17, 15 and 17 of 19 (mark 80%). That passes.", "SrTiO₃'s permittivity between ±1 MV/cm at room temperature, from a fit that is probably extrapolated, and which of two directions in rutile a field lowers more, in r²SCAN+rVV10, PBEsol and the LDA: 1 value is off by 39%, 54% and 17%, or with signs 39%, 54% and 17% (mark 30%); the sign is right in 1, 1 and 1 of 1 (mark 100%). That misses.", "Undoped oxides' soft modes at room temperature, in r²SCAN+rVV10, PBEsol and the LDA: 11 values are off by a mean 17%, 27% and 15%, or with signs −14%, −27% and −9% (mark 15%). That misses.", "Undoped oxides' lattice constants at room temperature, in r²SCAN+rVV10, PBEsol and the LDA: 12 values are off by a mean 0.2%, 0.3% and 1.2%, or with signs −0.2%, −0.3% and −1.2% (mark 0.5%). That passes.", "Undoped oxides' optical permittivity, which for the first method is PBEsol's on its structure, in r²SCAN+rVV10, PBEsol and the LDA: 7 values are off by a mean 15%, 16% and 15%, or with signs 15%, 16% and 15% (mark 10%). That misses.", "Undoped oxides' gaps, mostly optical ones, in HSE06, the dielectric-dependent hybrid, r²SCAN+rVV10, PBEsol and the LDA: 18 values are off by a mean 8%, 6%, 29%, 42% and 40%, or with signs −2.6%, 3.0%, −29%, −42% and −40% (mark 10%); 11 changes are off by 38%, 20%, 38%, 48% and 43% of their mean size (mark 50%); the sign is right in 10, 11, 10, 9 and 10 of 11 (mark 80%). That passes.", "Undoped SrTiO₃ is slightly ferroelectric here in r²SCAN+rVV10 and PBEsol, but not in the LDA, so a change that undoes this can raise its permittivity. The real crystal isn't polar even when cold, because of its ions' quantum motion, which is left out here.", "A ferroelectric cell's permittivity is that of one frozen domain. So a dopant or strain that makes it more polar can lower it here, and yet raise it at room temperature, by bringing the Curie point nearer. No such permittivity has a check against measurements.", "A finer k-mesh moved a soft mode's force constant by up to 0.1 eV/Å² in rutile, anatase and SrTiO₃, which is about 3% of a permittivity of 100, and 30% of one of 1,000. Equivalent axes can differ by as much. Four cases were repeated whole on finer meshes, which moved their gaps by under 1%.", "In the first 63 repeats in Quantum ESPRESSO, with other potentials, PBEsol's 1/ε differed by a median 3%. Soft crystals differed more: KTaO₃'s permittivity was about 330 here and 2,500 there, and BaO's 109 and 75.", "A doped cell is one arrangement, and not an average over them. So the arrangement, and the cell's shape, can decide the sign of a change, and of a trend with the share.", "The learned potential slightly favours polar forms. Of the first 135 cells that were searched again from another seed, two ended lower, by 1 and 4 meV per formula unit. "], "doubts": ["Some of these results are doubtful; see the notes after them."], "static_permittivity_along_a_b_c": {"r²SCAN+rVV10": [72.5, 73.0, 58.2], "LDA": [86.7, 88.1, 72.0]}, "mean_static_permittivity": {"r²SCAN+rVV10": 67.9, "LDA": 82.3}, "principal_static_permittivities": {"r²SCAN+rVV10": [54.5, 69.8, 79.4], "LDA": [61.8, 88.6, 96.4]}, "optical_permittivity_along_a_b_c": {"LDA": [5.45, 5.47, 5.49]}, "its_share_of_the_ions'_permittivity": {"r²SCAN+rVV10": [0.11, 0.14, 0.16], "LDA": [0.13, 0.19, 0.16]}, "gap_eV": {"r²SCAN+rVV10": 2.81, "LDA": 2.32, "HSE06": 3.95, "dielectric-dependent hybrid": 4.1}, "dielectric-dependent_hybrid's_share_of_exact_exchange": 0.185, "space_group": {"r²SCAN+rVV10": "P1, with a polar distortion", "PBEsol": "P1, with a polar distortion", "LDA": "P1, with a polar distortion"}, "a_b_c_A": {"r²SCAN+rVV10": [3.972, 3.973, 3.995], "LDA": [3.923, 3.925, 3.952]}, "angles_deg": {"r²SCAN+rVV10": [90.1, 89.9, 90.0], "LDA": [90.1, 89.8, 89.9]}, "volume_per_formula_unit_A3": {"r²SCAN+rVV10": 63.03, "LDA": 60.86}, "mean_polar_shift_of_Ti_along_a_b_c_A": {"r²SCAN+rVV10": [-0.079, 0.079, 0.047], "LDA": [-0.068, 0.066, 0.041]}, "polarisation_of_the_ions'_shifts_by_formal_charges_uC_per_cm2": {"r²SCAN+rVV10": 13.1, "LDA": 12.0}, "mean_angle_at_the_anions_that_join_octahedra_deg": {"r²SCAN+rVV10": 164.4, "LDA": 163.3}, "what_explains_them_in_r²SCAN+rVV10": {"by_element": {"Sr": {"mean_bond_A": 2.718, "shortest_bond_A": 2.483, "coordination": 9.9, "largest_shift_A": 0.17}, "Zr": {"mean_bond_A": 2.072, "shortest_bond_A": 2.035, "coordination": 6.0, "largest_shift_A": 0.04}, "Ti": {"mean_bond_A": 1.952, "shortest_bond_A": 1.863, "coordination": 5.6, "largest_shift_A": 0.15}, "O": {"largest_shift_A": 0.51}}, "framework's_bonds": {"ideal": 48, "lost": 0, "new": 0}, "valence_edge": {"over_the_mean_potential_at_the_oxygen_cores_eV": 121.89, "elements'_shares": {"O": 0.97}}, "conduction_edge": {"over_the_mean_potential_at_the_oxygen_cores_eV": 124.7, "elements'_shares": {"Ti": 0.89, "O": 0.08}}}, "changes": {"from": "perovskite SrTiO₃, stress-free", "1000 over the mean static permittivity": {"r²SCAN+rVV10": 13.2, "LDA": 10.7, "methods_agree_on_the_sign": "yes"}, "the permittivity between fields of ±1 MV/cm along the most polarisable axis": {"r²SCAN+rVV10": -115.0, "LDA": -71.0, "methods_agree_on_the_sign": "yes"}, "the gap, in eV": {"r²SCAN+rVV10": 0.43, "LDA": 0.34, "HSE06": 0.46, "dielectric-dependent hybrid": 0.68, "methods_agree_on_the_sign": "yes"}}, "r²SCAN+rVV10_structure": {"cell_A": [[7.943, 0.001, 0.008], [0.001, 7.946, -0.006], [0.008, -0.006, 7.989]], "fractional_positions": {"Sr": "0.9987 0.0048 0.9934; 0.9989 0.9964 0.5179; 0.0003 0.5100 0.9925; 0.0044 0.5102 0.5156; 0.4881 0.9997 0.9876; 0.4948 0.9964 0.5126; 0.4903 0.5089 0.9868; 0.4944 0.5032 0.5102", "Zr": "0.2502 0.2510 0.2510; 0.7510 0.2496 0.2508; 0.7482 0.7492 0.2497", "Ti": "0.2401 0.2574 0.7488; 0.2483 0.7521 0.2608; 0.2433 0.7568 0.7587; 0.7396 0.2604 0.7512; 0.7428 0.7595 0.7520", "O": "0.2318 0.2415 0.9894; 0.0024 0.1883 0.2704; 0.3019 0.9898 0.2517; 0.2793 0.2525 0.5091; 0.0068 0.2550 0.7258; 0.2453 0.9961 0.7437; 0.2585 0.7524 0.9922; 0.0098 0.7980 0.2392; 0.2010 0.5079 0.2454; 0.2438 0.7457 0.4985; 0.0039 0.7412 0.7548; 0.2582 0.4983 0.7515; 0.7824 0.2675 0.9888; 0.5013 0.3071 0.2269; 0.6956 0.9981 0.2212; 0.7304 0.2215 0.5102; 0.5050 0.2427 0.7728; 0.7588 0.9932 0.7724; 0.7455 0.7194 0.9892; 0.4916 0.6992 0.2560; 0.8094 0.4992 0.2733; 0.7585 0.7696 0.5090; 0.5017 0.7551 0.7421; 0.7438 0.4952 0.7268"}}, "notes_on_the_results": {"doubts": ["In r²SCAN+rVV10, PBEsol and the LDA a field of 1 MV/cm seems to switch the cell to another polarisation or form, which may even lie slightly lower, so the permittivity between the fields includes that jump, and may not be reversible.", "In r²SCAN+rVV10, PBEsol and the LDA the cell is polar, so its permittivity may be a frozen ferroelectric's, and far from that at room temperature."]}, "run_times": ["a search with the learned potential PET-MAD, 3 runs (20 to 40 atoms): 70 to 291 s each on 16 vCPUs (AMD EPYC).", "PBEsol relaxation in VASP, 4 runs (40 atoms): 350 to 649 s each on 32 vCPUs (AMD EPYC).", "PBEsol forces on displaced atoms in VASP, 13 runs (40 atoms): 1,130 to 3,682 s each on 32 vCPUs (AMD EPYC, Intel Xeon).", "r²SCAN+rVV10 relaxation in VASP, 2 runs (40 atoms): 716 to 1,397 s each on 32 vCPUs (AMD EPYC).", "PBEsol permittivity and Born charges by perturbation theory in VASP, 2 runs (40 atoms): 1,374 to 1,558 s each on 32 vCPUs (AMD EPYC).", "r²SCAN+rVV10 forces on displaced atoms in VASP, 9 runs (40 atoms): 856 to 1,734 s each on 32 vCPUs (AMD EPYC, Intel Xeon).", "r²SCAN+rVV10 relaxation under constant forces in VASP, 7 runs (40 atoms): 930 to 1,809 s each on 32 vCPUs (AMD EPYC, Intel Xeon).", "r²SCAN+rVV10 levels on a fine mesh in VASP (40 atoms): 823 s on 32 vCPUs (AMD EPYC).", "PBEsol relaxation under constant forces in VASP, 3 runs (40 atoms): 416 to 1,273 s each on 32 vCPUs (AMD EPYC).", "PBEsol levels on a fine mesh in VASP, 2 runs (40 atoms): 725 to 803 s each on 32 vCPUs (AMD EPYC).", "LDA relaxation in VASP (40 atoms): 696 s on 32 vCPUs (AMD EPYC).", "LDA forces on displaced atoms in VASP, 3 runs (40 atoms): 973 to 2,079 s each on 32 vCPUs (AMD EPYC, Intel Xeon).", "LDA permittivity and Born charges by perturbation theory in VASP (40 atoms): 1,315 s on 32 vCPUs (AMD EPYC).", "LDA relaxation under constant forces in VASP, 2 runs (40 atoms): 408 to 948 s each on 32 vCPUs (AMD EPYC).", "LDA levels on a fine mesh in VASP (40 atoms): 886 s on 32 vCPUs (AMD EPYC).", "HSE06 single point in VASP, 3 runs (20 to 40 atoms): 371 to 820 s each on 32 vCPUs (AMD EPYC).", "dielectric-dependent hybrid single point in VASP (40 atoms): 1,069 s on 32 vCPUs (AMD EPYC).", "PBEsol relaxation in VASP, 4 runs (20 atoms): 110 to 316 s each on 16 vCPUs (AMD EPYC).", "PBEsol forces on displaced atoms in VASP, 4 runs (20 atoms): 511 to 1,289 s each on 16 vCPUs (AMD EPYC, Intel Xeon).", "r²SCAN+rVV10 relaxation in VASP, 3 runs (20 atoms): 293 to 1,237 s each on 16 vCPUs (AMD EPYC).", "PBEsol permittivity and Born charges by perturbation theory in VASP, 2 runs (20 atoms): 721 to 1,308 s each on 16 vCPUs (AMD EPYC).", "r²SCAN+rVV10 forces on displaced atoms in VASP, 5 runs (20 atoms): 593 to 840 s each on 16 vCPUs (AMD EPYC, Intel Xeon).", "LDA relaxation in VASP, 2 runs (20 atoms): 265 to 856 s each on 16 vCPUs (AMD EPYC).", "LDA forces on displaced atoms in VASP, 4 runs (20 atoms): 135 to 689 s each on 16 vCPUs (AMD EPYC).", "PBEsol levels on a fine mesh in VASP, 2 runs (20 atoms): 176 to 223 s each on 16 vCPUs (AMD EPYC)."]}